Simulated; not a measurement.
{"formula": "Mn2CoRh9", "space_group": "P4/mmm", "property": "magnetic ground state among collinear orders", "method": {"name": "r²SCAN", "program": "dft", "known_error": "On metals of V to Ni other than oxides and halides in our tests, it told rightly whether a magnet has a net moment or is an antiferromagnet in 82 of 96, made strong magnets' net moments 14% too large on average, and gave moments to 13 of 22 that have no magnetic order. Its competing phases and elements may have used any of our builds. Put on one zero, their energies agreed within 0.13 meV per atom in nine of ten, but about one magnetic run in fifty ended in another state."}, "notes": ["The moments are spins alone, and a site's is that within a sphere whose radius is about 0.4 of its atom's shortest bond.", "A label such as Rh1 counts that element's sites, in the structure's order.", "r²SCAN puts the magnetic metals Cr, Fe and Co too low in energy beside many of their compounds, so one that has been made can seem unstable, most of all where that element is among its competing phases.", "Plain r²SCAN's moments in the antiferromagnetic metals that we tested were about right where the measured ones are large, but 1 to 2 μB too high where those are about 2 μB or less. Plain r²SCAN also gives moments, small or large, to many metals that have no magnetic order."], "caution": "Some of these results are doubtful; see the notes after them.", "structure": {"cell": {"a": 3.781, "c": 11.368}, "sites": [["Mn", "2g", 0, 0, 0.3314], ["Co", "1a", 0, 0, 0], ["Rh", "1c", 0.5, 0.5, 0], ["Rh", "2e", 0, 0.5, 0.5], ["Rh", "2h", 0.5, 0.5, 0.3323], ["Rh", "4i", 0, 0.5, 0.1623]], "relaxed_in": "r²SCAN", "starting_structure": "a calculated one from the Alexandria database"}, "values": {"magnetic_order": "antiferromagnetic", "kind_of_order_is_decided_in_this_method": true, "net_moment_μB_per_formula_unit": 0.0, "site_moments_μB": {"Mn": [3.71, -3.71], "Co": [2.24, -2.24], "Rh1": [0.43, -0.43], "Rh4": [0.36, -0.36]}, "list_of_orders": [{"order": "the ground state's order (spins opposed in none of the Mn–Mn pairs at 3.78 Å, all of the Co–Mn pairs at 3.80 Å and all of the Mn–Mn pairs at 3.80 Å)", "energy_meV_per_magnetic_atom": -111}, {"order": "Co opposed to Mn (spins opposed in none of the Mn–Mn pairs at 3.78 Å, all of the Co–Mn pairs at 3.80 Å and none of the Mn–Mn pairs at 3.80 Å)", "energy_meV_per_magnetic_atom": -91}, {"order": "spins opposed in none of the Mn–Mn pairs at 3.78 Å, half of the Co–Mn pairs at 3.80 Å and all of the Mn–Mn pairs at 3.80 Å", "energy_meV_per_magnetic_atom": -86}, {"order": "spins opposed in all of the Mn–Mn pairs at 3.78 Å, none of the Co–Mn pairs at 3.80 Å and all of the Mn–Mn pairs at 3.80 Å", "energy_meV_per_magnetic_atom": -75}, {"order": "parallel spins", "energy_meV_per_magnetic_atom": 0}]}, "ground_state": {"method": "r²SCAN", "program": "dft", "energy_above_hull_meV_per_atom": 20}, "notes_on_the_results": {"notes": ["By their coarse meshes of k-points, the list's energies can be several meV off.", "Spins are opposed in all of the Co–Mn pairs at 3.77 Å and in none of the Co–Co pairs at 3.78 Å. The spins form alternating (001) layers, 3.8 Å apart.", "This is the lowest state found from 14 collinear starts. The list's distances and energies, per Mn or Co atom, are from rougher runs with fewer k-points, on the structure relaxed from parallel spins. With the two compared states relaxed and with the full k-points, this state lies 114 meV per Mn or Co atom below parallel spins. The list leaves out further states, from −66 up."]}}